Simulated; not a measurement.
{"formula": "Hf2VGe2", "space_group": "P4/mbm", "property": "plasma frequency and Fermi velocity", "method": {"name": "r²SCAN", "program": "The DFT code and BoltzTraP2 26.3.1", "known_error": "In our tests on 28 metals, its plasma frequencies missed the measured ones by 13% in the median and were mostly too high, most of all in the magnets Fe and FeSn, at 1.7 and 2.6 times the measured."}, "notes": ["BoltzTraP2 interpolated the bands from 729 irreducible k-points. The sums over the Fermi surface are at 300 K, without spin–orbit coupling, averaged over magnetic domains. The plasma frequency is Drude's, unscreened. All electrons are taken to have one mean free path λ, which isn't calculated. Correlations that make electrons heavier are left out.", "These are the figures of the magnetic order that is given, and can change much with that order.", "The remaining notes are on the crystal's structure and ground state.", "r²SCAN can give a metal moments that are too large, or that the real one lacks, and can choose the wrong order."], "values": {"plasma_frequency_eV": 1.84, "rms_fermi_velocity_1e5_m_per_s": 2.16, "resistivity_times_mean_free_path_1e-16_ohm_m2": 35.9, "lowest_plasma_frequency_eV": 1.69, "highest_plasma_frequency_eV": 1.91, "resistivity_times_mean_free_path_along_best_axis_1e-16_ohm_m2": 34.4, "resistivity_times_mean_free_path_along_worst_axis_1e-16_ohm_m2": 39.5}, "structure": {"cell": {"a": 6.745, "c": 3.808}, "sites": [["Hf", "4g", 0.1717, 0.6717, 0], ["V", "2b", 0, 0, 0.5], ["Ge", "4h", 0.3661, 0.8661, 0.5]], "relaxed_in": "r²SCAN", "starting_structure": "a calculated one from the Alexandria database"}, "ground_state": {"method": "r²SCAN", "program": "dft", "energy_above_hull_meV_per_atom": 47, "magnetic_order": "antiferromagnetic"}, "notes_on_the_results": {"notes": ["The plasma frequency is 1.91 eV in the ab plane and 1.69 along c, with a root mean square of 1.84. On their own k-mesh, these sums have 0.48 states per eV and atom at the Fermi level.", "The resistivity times λ is 34.4 × 10⁻¹⁶ Ω m² in the ab plane and 39.5 along c, with a harmonic mean of 35.9."]}, "run_times": {"this_property": ["r²SCAN single point with band energies, 8 runs (20 atoms, 256 k-points, spin-polarised): from 52 s (bands at 46 k-points) to 5.7 min (bands at 320 k-points) on 16 vCPUs, summing to 27 min.", "BoltzTraP2, band interpolation and Boltzmann transport, 4 runs (20 atoms, 14 bands): from 3 s (46 irreducible k-points) to 7 s (729 irreducible k-points) on 4 vCPUs (AMD EPYC), summing to 17 s.", "Together these used 7.2 vCPU-hours."]}}